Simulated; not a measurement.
{"formula": "ZrNiSn", "space_group": "F-43m", "property": "relaxed structure and ground state", "method": {"name": "r²SCAN", "program": "ABINIT 10.8.3", "in_general": "The crystal is relaxed with density functional theory in ABINIT, a plane-wave PAW code, using r²SCAN, a meta-GGA functional, with spin. DFT starts from a learned potential's guess (PET-MAD or PET-OMat) where that lies near the starting structure, and from the starting structure too where the guess goes far. A few collinear magnetic orders are tried wherever a moment survives, and the relaxation keeps the starting symmetry unless such an order lowers it. All this is at 0 K, for perfectly ordered crystals, without zero-point energy, spin–orbit coupling, a Hubbard U or long-range dispersion forces. ABINIT's PAW files are the JTH set, which was made with PBE."}, "structure": {"cell": {"a": 6.117}, "sites": [["Zr", "4a", 0, 0, 0], ["Ni", "4c", 0.25, 0.25, 0.25], ["Sn", "4b", 0.5, 0.5, 0.5]], "relaxed_in": "r²SCAN", "starting_structure": "a calculated one from the Materials Project", "before_relaxation": {"space_group": "F-43m", "cell": {"a": 6.115}, "sites": [["Zr", "4a", 0, 0, 0], ["Ni", "4c", 0.25, 0.25, 0.25], ["Sn", "4b", 0.5, 0.5, 0.5]]}}, "values": {"volume_Å3_per_atom": 19.07, "density_g_per_cm3": 7.8, "formation_energy_eV_per_atom": -0.754, "band_gap_eV": 0.6, "least_direct_gap_eV": 1.16, "magnetic_order": "none"}, "notes_on_the_results": {"notes": ["Relaxed ZrNiSn: space group F-43m, 3 atoms in the primitive cell, 19.07 Å³ per atom, 7.80 g/cm³", "Neighbours: Zr has 4 Ni at 2.65 Å and 6 Sn at 3.06 Å. Ni has 4 Zr at 2.65 Å and 4 Sn at 2.65 Å. Sn has 4 Ni at 2.65 Å and 6 Zr at 3.06 Å.", "Formation energy: −0.754 eV per atom, from ω-Zr (space group P6/mmm, lower in r²SCAN than its usual form), ferromagnetic fcc Ni (space group Fm-3m) and grey Sn (space group Fd-3m).", "Magnetism: no moments survive from a start with parallel spins.", "Band gap (r²SCAN): 0.60 eV, indirect, from Γ to X. The least direct gap is 1.16 eV, at X."]}, "run_times": {"this_calculation": ["ABINIT, r²SCAN single point, 3 runs (3 atoms): from 42 s (7×7×7 k-mesh) to 90 s (5×5×5 k-mesh, spin-polarised, light settings) on 16 vCPUs (AMD EPYC), summing to 3.2 min.", "The learned potential PET-OMat, finite-difference Hessian to precondition DFT's relaxation (3 atoms): 9 s on 4 vCPUs (AMD EPYC).", "ABINIT, r²SCAN relaxation (3 atoms, 6×6×6 k-mesh, 2 steps): 41 s on 16 vCPUs (Intel Xeon).", "ABINIT, r²SCAN single point with band energies (3 atoms, 7×7×7 k-mesh, bands at 90 k-points): 61 s on 16 vCPUs (AMD EPYC).", "Together these used 78 vCPU-minutes."]}}